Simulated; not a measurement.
{"formula": "WPd4Ag", "space_group": "Pmmm", "property": "optical response and colour of a metal", "method": {"name": "r²SCAN", "program": "dft", "known_error": "In our tests on 21 metals, its reflectance near 633 nm missed the measured one by 4 percentage points in the median, but by 19 to 28 in copper, TiN and AuAl₂, and in an earlier test by 38 in VN."}, "notes": ["The spectrum is that of independent particles, without local fields or spin–orbit coupling. The free electrons' damping isn't calculated, but taken as 0.1 eV. The transitions between bands are smeared by 0.1 eV, and their lifetimes, which would smooth peaks and dips, are left out.", "A reflectance is a flat surface's at normal incidence, and the colour is that of its mirror reflection in daylight. They and ε are means over polarisations. The film is free-standing and has that mean ε, and the sunlight is AM1.5G. The sphere is far smaller than the wavelength, and a value for a range is a mean over photon energy. The dip is the lowest clear local minimum from 390 to 750 nm, and its place is only rough.", "The lowest plasmon is taken as the first energy at which ε₁ rises through zero with an ε₂ under 2, or under 5 if that zero is sharp. The strongest peak of energy loss can lie far higher. Over 8 eV ε₁ often grazes zero, so the plasmon can be many eV wide, and another zero could have counted. Its energy hasn't been tested against measurement."], "values": {"unscreened_plasma_energy_of_free_electrons_eV": 5.28, "least_unscreened_plasma_energy_over_polarisations_eV": 4.03, "polarisation_of_plasmon_and_onset": "along a", "lowest_plasmon_eV": 9.03, "interband_onset_eV": null, "reflectance_percent": {"450 nm": 62, "550 nm": 62, "633 nm": 63, "650 nm": 64}, "permittivity_at_633_nm": {"ε1": -4.9, "ε2": 29}, "dip_in_reflectance": {"wavelength_nm": 580, "reflectance_percent": 62}, "interband_ε2": {"0.5 eV": 39, "0.75 eV": 33, "1 eV": 40, "1.25 eV": 51, "1.5 eV": 39, "2 eV": 28, "3 eV": 21, "5 eV": 5.4}, "plasmonic_quality_−ε1/ε2_at_633_nm": 0.17, "colour_CIELAB": {"L*": 83, "a*": 1, "b*": 0, "C*": 1}, "sunlight_absorbed_by_an_opaque_piece_percent": 34, "daylight_through_a_10_nm_film_percent": 15, "width_of_hyperbolic_range_eV": 0.0, "absorption_of_a_small_sphere_in_water_um2_per_um3": {"400 to 700 nm": 10, "700 to 1350 nm": 3.2}, "mean_interband_ε2_from_800_to_2500_nm": 40}, "structure": {"cell": {"a": 2.771, "b": 3.988, "c": 8.279}, "sites": [["W", "1a", 0, 0, 0], ["Pd", "2q", 0, 0, 0.3214], ["Pd", "2t", 0.5, 0.5, 0.1602], ["Ag", "1h", 0.5, 0.5, 0.5]], "relaxed_in": "r²SCAN", "starting_structure": "a calculated one from the Alexandria database"}, "ground_state": {"method": "r²SCAN", "program": "dft", "energy_above_hull_meV_per_atom": 33, "magnetic_order": "none"}, "notes_on_the_results": {"notes": ["The free electrons' plasma energy is 5.28 eV (6.7 along a, 4.8 along b and 4.0 along c). The plasmon is given for light polarised along a, where the crystal conducts best. With the transitions between bands, the lowest plasmon lies at 9.03 eV, where that polarisation's ε₁ rises through zero and ε₂, with the free electrons' part, is 1.9.", "Up to 8 eV, the mean ε₂ of the transitions between bands has a local peak of 51 at 1.2 eV. For light polarised along a, the ε₂ of the transitions between bands is already over 1 at 0.3 eV, the lowest energy that is looked at, so no onset is given. A clear window, in which it stays under 1 just above the plasmon, is looked for only where the plasmon lies under 5 eV.", "At 633 nm, by axis, ε is −8.4 + 20i along a, 2.2 + 31i along b and −8.6 + 36i along c. Depending on the polarisation, it reflects 63% along a, 59% along b and 67% along c, a contrast of 8 points.", "The absorption of a small sphere of it in water has no strong, clear peak between 0.5 and 5 eV, but rises to 98 μm² per μm³ by 5 eV. The sphere's plasmon needs ε₁ near −3.5 and a small ε₂.", "From 0.70 eV to 1.75 eV, ε₁ is negative for one polarisation and positive for another, and that is the widest of several such stretches. But to count as hyperbolic it has to be larger in size than ε₂ in both, and no such range is 0.05 eV wide. Within that stretch it comes nearest at 0.85 eV, where ε is −25 + 44i along a, 2.2 + 45i along b and 19 + 32i along c."]}, "run_times": {"this_property": ["r²SCAN single point with independent-particle optics (6 atoms, 640 k-points, 320-point k-mesh for the optics, 110 bands, k·p interpolation between the k-points): 63 s on 4 vCPUs (AMD EPYC)."]}}